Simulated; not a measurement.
{"formula": "BaCO3", "space_group": "P2_1/m", "property": "phonon spectrum", "method": {"name": "harmonic phonons by finite displacements in r²SCAN", "program": "Our DFT code for the forces and phonopy 4.13 for the interpolation, with our own scripts for the force constants and sums", "known_error": "In our tests of r²SCAN on insulators without moments, the highest optical frequency at Γ, without any longitudinal shift, was typically 1.3% from the measured one (91 crystals) and the entropy at 298 K 1.2% (62), with nine in ten within about 6 and 4%, but one soft polar mode was 30% too low."}, "notes": ["The force constants are from frozen waves at 10 distinct wavevectors, on a superlattice that is at least 13 Å across.", "The LO–TO splitting is from Born charges and ε∞ found by perturbation theory in our DFT code with r²SCAN.", "The optical frequencies at Γ are without the shift of the longitudinal modes.", "The sums over the modes are given whether or not the crystal survives to each temperature, and leave out anharmonicity and thermal expansion.", "An instability between the calculated wavevectors could be missed, as could a weak one to a uniform strain.", "The Debye temperature is that of a Debye spectrum with the same mean frequency, and can lie far from the usual one, which rests on the sound waves.", "The dispersion's lines are in the reciprocal axes of the conventional cell, and run from Γ up to the wave that doubles the primitive cell. A point with * is interpolated, which is least sure for the lowest branches, and can make a real mode imaginary. At ζ = 0 the longitudinal modes have their shift for that direction.", "Wavevectors q are in the reciprocal axes of the conventional cell.", "The remaining notes are on the crystal's structure and ground state.", "The gap in r²SCAN is typically 20 to 30% too narrow, by our tests."], "structure": {"cell": {"a": 4.553, "b": 5.297, "c": 6.903, "beta": 109.53}, "sites": [["Ba", "2e", 0.1661, 0.25, 0.2704], ["C", "2e", 0.2435, 0.25, 0.7425], ["O", "2e", 0.0791, 0.25, 0.8629], ["O", "4f", 0.3177, 0.0395, 0.6778]], "relaxed_in": "r²SCAN", "starting_structure": "a calculated one from the Alexandria database"}, "values": {"has_imaginary_modes": false, "highest_frequency_cm-1": 1522, "optical_frequencies_at_gamma_cm-1": [62, 69, 108, 122, 142, 149, 150, 155, 164, 169, 175, 178, 221, 226, 230, 688, 689, 691, 698, 862, 864, 1079, 1079, 1400, 1408, 1422, 1441], "highest_longitudinal_frequency_at_gamma_cm-1": 1522, "frequencies_at_zone_boundary_cm-1": {"q = (0, 0, 1/2)": [26, 47, 48, 59, 92, 101, 124, 149, 151, 154, 160, 164, 189, 190, 204, 217, 217, 254, 689, 689, 690, 696, 862, 866, 1080, 1080, 1405, 1435, 1436, 1456], "q = (1/2, 0, 0)": [59, 76, 81, 91, 115, 126, 128, 131, 137, 146, 156, 159, 173, 174, 193, 208, 212, 261, 686, 688, 691, 696, 862, 865, 1080, 1080, 1423, 1427, 1434, 1465], "q = (0, 1/2, 0)": [61, 61, 76, 76, 121, 121, 139, 139, 145, 145, 162, 162, 194, 194, 219, 219, 226, 226, 690, 690, 694, 694, 862, 862, 1078, 1078, 1405, 1405, 1499, 1499], "q = (1/2, 1/2, 0)": [62, 62, 76, 76, 108, 108, 119, 119, 150, 150, 163, 163, 187, 187, 195, 195, 238, 238, 691, 691, 700, 700, 862, 862, 1078, 1078, 1427, 1427, 1444, 1444], "q = (1/2, 0, 1/2)": [62, 77, 89, 104, 123, 132, 133, 134, 140, 154, 154, 156, 158, 176, 185, 213, 232, 234, 686, 687, 691, 691, 862, 864, 1080, 1081, 1416, 1426, 1433, 1504], "q = (0, 1/2, 1/2)": [63, 63, 83, 83, 118, 118, 143, 143, 150, 150, 177, 177, 198, 198, 203, 203, 230, 230, 689, 689, 691, 691, 862, 862, 1078, 1078, 1403, 1403, 1498, 1498], "q = (1/2, 1/2, 1/2)": [82, 82, 90, 90, 112, 112, 126, 126, 139, 139, 166, 166, 185, 185, 197, 197, 230, 230, 690, 690, 698, 698, 862, 862, 1078, 1078, 1436, 1436, 1448, 1448]}, "dispersion_cm-1": {"(ζ, 0, 0)": {"ζ = 0": [0, 0, 0, 62, 69, 108, 122, 142, 150, 155, 162, 164, 175, 178, 211, 221, 226, 271, 688, 689, 691, 699, 864, 866, 1079, 1079, 1400, 1422, 1441, 1443], "ζ = 1/4*": [35, 46, 78, 81, 91, 102, 126, 136, 146, 150, 154, 165, 176, 177, 197, 220, 222, 266, 687, 688, 690, 699, 863, 866, 1078, 1080, 1406, 1430, 1439, 1454], "ζ = 1/2": [59, 76, 81, 91, 115, 126, 128, 131, 137, 146, 156, 159, 173, 174, 193, 208, 212, 261, 686, 688, 691, 696, 862, 865, 1080, 1080, 1423, 1427, 1434, 1465]}, "(0, ζ, 0)": {"ζ = 0": [0, 0, 0, 62, 69, 108, 126, 142, 149, 150, 155, 169, 174, 175, 221, 226, 230, 255, 689, 690, 691, 698, 861, 864, 1079, 1079, 1408, 1422, 1441, 1517], "ζ = 1/4*": [22, 45, 71, 80, 93, 108, 134, 139, 146, 152, 154, 170, 182, 183, 221, 222, 227, 242, 689, 689, 694, 696, 862, 864, 1078, 1080, 1404, 1414, 1468, 1513], "ζ = 1/2": [61, 61, 76, 76, 121, 121, 139, 139, 145, 145, 162, 162, 194, 194, 219, 219, 226, 226, 690, 690, 694, 694, 862, 862, 1078, 1078, 1405, 1405, 1499, 1499]}, "(0, 0, ζ)": {"ζ = 0": [0, 0, 0, 62, 69, 108, 122, 142, 150, 155, 161, 164, 175, 178, 217, 221, 226, 266, 688, 689, 691, 699, 864, 865, 1079, 1079, 1400, 1422, 1441, 1464], "ζ = 1/4*": [18, 25, 57, 61, 63, 108, 123, 146, 150, 154, 160, 164, 180, 183, 211, 222, 222, 260, 688, 689, 691, 697, 863, 866, 1079, 1080, 1403, 1428, 1438, 1461], "ζ = 1/2": [26, 47, 48, 59, 92, 101, 124, 149, 151, 154, 160, 164, 189, 190, 204, 217, 217, 254, 689, 689, 690, 696, 862, 866, 1080, 1080, 1405, 1435, 1436, 1456]}}, "density_of_states": {"bin_width_cm-1": 100, "percent_of_modes": [14, 34, 11, 0, 0, 0, 13, 0, 7, 0, 7, 0, 0, 0, 13, 0]}, "mean_frequency_cm-1": 502, "mean_frequency_by_element_cm-1": {"Ba": 101, "C": 996, "O": 470}, "debye_temperature_of_the_mean_frequency_K": 962, "widest_gap_cm-1": 403, "branch_groups": [{"branches": 18, "range_cm-1": [0, 282], "kinetic_energy_percent": {"O": 60, "Ba": 33}}, {"branches": 4, "range_cm-1": [685, 700], "kinetic_energy_percent": {"O": 92}}, {"branches": 2, "range_cm-1": [861, 868], "kinetic_energy_percent": {"C": 79, "O": 21}}, {"branches": 2, "range_cm-1": [1077, 1083], "kinetic_energy_percent": {"O": 100}}, {"branches": 4, "range_cm-1": [1399, 1522], "kinetic_energy_percent": {"C": 73, "O": 27}}], "zero_point_energy_meV_per_atom": 93.3, "vibrational_free_energy_meV_per_atom": {"50 K": 93, "100 K": 90, "200 K": 77, "298 K": 57, "600 K": -36, "1000 K": -209}, "vibrational_entropy_J_per_K_mol_atoms": {"50 K": 2.5, "100 K": 7.9, "200 K": 16.5, "298 K": 22.6, "600 K": 35.8, "1000 K": 47.1}, "isochoric_heat_capacity_J_per_K_mol_atoms": {"50 K": 5.0, "100 K": 10.4, "200 K": 14.3, "298 K": 16.6, "600 K": 20.9, "1000 K": 23.1}, "isochoric_specific_heat_at_298_K_J_per_g_K": 0.42, "mean_on_site_force_constant_N_per_m": {"Ba": 102, "C": 875, "O": 366}, "rms_displacement_along_one_axis_at_298_K_Å": {"Ba": 0.101, "C": 0.104, "O": 0.13}, "rms_displacement_along_one_axis_at_0_K_Å": {"Ba": 0.038, "C": 0.055, "O": 0.069}, "rms_displacement_by_axis_at_298_K_Å": {"Ba": {"a": 0.098, "b": 0.095, "c": 0.104}, "C": {"a": 0.101, "b": 0.097, "c": 0.109}, "O": {"a": 0.125, "b": 0.112, "c": 0.136}}}, "measured": ["Measured on BaCO3 (Pnma): heat capacity 85.35 J/(mol K) (298 K).", "Measured on BaCO3 (witherite, Pnma): heat capacity 17.04 J/(K·mol of atoms) (295.9 K).", "Measured on BaCO3 (Pnma): highest zone-centre phonon 1520 cm⁻¹ (unpolarised Raman).", "Measured on BaCO3 (Pnma): standard entropy 112 J/(mol K) (298 K).", "Measured on BaCO3 (Pnma): standard entropy 112.1 J/(mol K) (298.15 K, evaluated compilation).", "Measured on BaCO3 (Pnma): standard entropy 112.1 J/(mol K), or 22.42 J/(K·mol of atoms) (298 K)."], "ground_state": {"method": "r²SCAN", "program": "our DFT code", "energy_above_hull_meV_per_atom": 15, "magnetic_order": "none"}, "repeats": [{"of": "harmonic phonons", "report": ["VASP repeated the harmonic phonons with r²SCAN, on our DFT code's structure, at all its wavevectors. The Born charges and ε∞ are our DFT code's.", "Stability of the harmonic phonons in r²SCAN: no mode is imaginary at the wavevectors that were calculated, and the interpolation finds none between them, though it can miss a weak instability to a uniform strain.", "At Γ the optical modes are at 62, 70, 108, 120, 142, 148, 149, 155, 164, 168, 175, 177, 220, 225, 229, 689, 690, 692, 699, 861, 864, 1077, 1077, 1393, 1402, 1415 and 1435 cm⁻¹. That is without the field of a longitudinal wave, with which the highest is 1516 cm⁻¹. No mode elsewhere is higher.", "On the zone's boundary, where a wave doubles the cell, the lowest mode at each point is 26 cm⁻¹ at q = (0, 0, 1/2), 58 cm⁻¹ at q = (1/2, 0, 0), 60 cm⁻¹ at q = (0, 1/2, 0), 62 cm⁻¹ at q = (1/2, 1/2, 0), 62 cm⁻¹ at q = (1/2, 0, 1/2), 62 cm⁻¹ at q = (0, 1/2, 1/2) and 82 cm⁻¹ at q = (1/2, 1/2, 1/2). The softest has 73% of its kinetic energy on Ba and 21% on O, and moves the atoms mostly along a. Here q is in the reciprocal axes of the conventional cell.", "Branches, with each element's share of their kinetic energy: 18 from 0 to 282 cm⁻¹ (60% O, 33% Ba); 4 from 686 to 701 cm⁻¹ (92% O); 2 from 861 to 868 cm⁻¹ (79% C, 21% O); 2 from 1075 to 1080 cm⁻¹ (100% O); 4 from 1392 to 1516 cm⁻¹ (73% C, 27% O). The widest gap between them spans 404 cm⁻¹. The lowest gap runs from 282 to 686 cm⁻¹, and the frequency of its upper edge is 2.44 times that of its lower edge.", "The mean frequency is 500 cm⁻¹. By element it is 101 for Ba, 993 for C and 469 for O. At 298 K the root-mean-square displacement along one axis, averaged over all directions, is 0.101 Å for Ba, 0.104 Å for C and 0.130 Å for O.", "The zero-point energy is 93.1 meV per atom, and the vibrational free energy, with it, is 57 meV per atom at 298 K, −36 at 600 K and −210 at 1000 K. At 298 K the entropy is 22.7 and the heat capacity at constant volume 16.6 J/(K·mol of atoms), which is 66% of 3R. These leave out anharmonicity and thermal expansion.", "For this check both codes moved the atoms by about 0.025 Å, and not the first run's 0.003, so our test by energy that the electrons kept their state is looser. VASP's energy at rest isn't tested, since the codes' energies can't be compared.", "VASP repeated the forces on our DFT code's structure."], "run_times": {"this_calculation": ["Our DFT code, r²SCAN single point, 18 runs (10 atoms, 128 k-points): 19 to 28 s each on 4 vCPUs (Intel Xeon), summing to 7.6 min.", "Our DFT code, r²SCAN single point, 89 runs: from 7 s (20 atoms, 64 k-points) to 56 s (40 atoms, 32 k-points) on 16 vCPUs, summing to 31 min.", "phonopy, phonon spectrum and thermal properties from given force constants (10 atoms): 4 s on 4 vCPUs (AMD EPYC)."]}}], "notes_on_the_results": {"notes": ["The zone's boundary is listed only where a wave doubles the cell. The softest mode there has 73% of its kinetic energy on Ba and 21% on O, and moves the atoms mostly along a.", "The remaining notes are on the crystal's structure and ground state.", "The crystal lies 15 meV per atom above another structure of this formula, a measured one (COD 9013804) in space group Pnma."]}, "run_times": {"this_property": ["Our DFT code, r²SCAN single point, 19 runs (10 atoms, 128 k-points): 14 to 26 s each on 4 vCPUs (Intel Xeon), summing to 6.8 min.", "Our DFT code, r²SCAN single point, 89 runs: from 7 s (20 atoms, 64 k-points) to 59 s (40 atoms, 32 k-points) on 16 vCPUs, summing to 31 min.", "Our DFT code, r²SCAN DFPT permittivity and Born charges with their ground state (10 atoms, 60 k-points, further k-points of its own for the field's response): 9 s on 16 vCPUs (Intel Xeon).", "phonopy, phonon spectrum and thermal properties from given force constants (10 atoms): 3 s on 4 vCPUs (AMD EPYC).", "phonopy, phonon density of states from given force constants (10 atoms): 3 s on 4 vCPUs (AMD EPYC).", "phonopy, phonon dispersion from given force constants (10 atoms): 2 s on 4 vCPUs (AMD EPYC).", "Together these used 8.8 vCPU-hours."]}}